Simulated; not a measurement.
{"formula": "Y5Mg3", "space_group": "P4/mmm", "property": "magnetic ordering temperature, exchange couplings and magnons", "method": {"name": "r²SCAN linear response, with a classical Monte Carlo", "program": "The DFT code and UppASD 6.0.2"}, "notes": ["The spins are turned slightly, with all the electrons free to relax, and the energy is mapped on E = −Σ J e·e over pairs of unit vectors, so a positive J favours parallel spins.", "The response is on a k-mesh of 196 points, with 172 empty bands and a smearing of 0.1 eV.", "The Curie–Weiss temperature is much rougher than an ordering temperature, and can have the wrong sign where couplings compete.", "A coupling's neighbours are the number of such pairs that an atom of its first site has, on average.", "An element's sites are numbered as they come in the structure.", "The remaining notes are on the crystal's structure and ground state.", "r²SCAN can give a metal moments that are too large, or that the real one lacks, and can choose the wrong order."], "caution": "Some of these results are doubtful; see the notes after them.", "structure": {"cell": {"a": 3.776, "c": 16.499}, "sites": [["Y", "1a", 0, 0, 0], ["Y", "2g", 0, 0, 0.2373], ["Y", "2h", 0.5, 0.5, 0.3816], ["Mg", "1b", 0, 0, 0.5], ["Mg", "2h", 0.5, 0.5, 0.1171]], "relaxed_in": "r²SCAN", "starting_structure": "a calculated one from the Alexandria database"}, "values": {"neel_temperature_K": 95, "mean_field_temperature_K": 248, "curie_weiss_temperature_K": 233, "model_keeps_the_order": true, "magnon_bandwidth_meV": 493, "mean_spins_with_what_they_induce_μB": {"Y2": 0.56, "Y3": 0.56}, "chief_couplings": [{"pair": "Y2–Y3", "distance_Å": 3.58, "neighbours": 4, "spins": "parallel", "J_meV": 17.0}, {"pair": "Y2–Y2", "distance_Å": 3.78, "neighbours": 4, "spins": "parallel", "J_meV": 4.9}, {"pair": "Y2–Y2", "distance_Å": 5.34, "neighbours": 4, "spins": "parallel", "J_meV": -6.1}, {"pair": "Y2–Y2", "distance_Å": 9.48, "neighbours": 4, "spins": "parallel", "J_meV": 1.0}, {"pair": "Y3–Y3", "distance_Å": 3.78, "neighbours": 4, "spins": "parallel", "J_meV": 4.9}, {"pair": "Y3–Y3", "distance_Å": 3.91, "neighbours": 1, "spins": "opposed", "J_meV": 4.3}, {"pair": "Y3–Y3", "distance_Å": 5.34, "neighbours": 4, "spins": "parallel", "J_meV": -4.3}, {"pair": "Y3–Y3", "distance_Å": 5.43, "neighbours": 4, "spins": "opposed", "J_meV": -3.4}, {"pair": "Y3–Y3", "distance_Å": 7.55, "neighbours": 4, "spins": "parallel", "J_meV": -1.7}]}, "ground_state": {"method": "r²SCAN", "program": "dft", "energy_above_hull_meV_per_atom": 9, "magnetic_order": "antiferromagnetic", "kind_of_order_is_decided_in_this_method": false}, "notes_on_the_results": {"notes": ["In this calculation it is a metal. The moment on Y1 (0.12 μB) counts as induced, and not as a spin.", "All of one atom's couplings add up to: Y2 +63.6, Y3 +64.6 meV. In such a sum each counts as positive where it favours this order. The model fades them out between 7 and 14 Å, and each sum is of the faded ones, though the chief couplings are given whole. In the model, parallel spins lie 1.9 meV per spin above this order, with the structure held.", "In the model this order is stable against every small turn, so no spiral, canting or other order lies lower.", "Moments this small change their size as they turn, which the model leaves out, so the temperatures may be wrong by a factor of two or more. Couplings that oppose this order cancel 39% of those that favour it. The Monte Carlo's figure is sensitive to errors in that share.", "The magnons are from linear spin-wave theory without anisotropy, and long waves travel at 12 km/s in the fastest direction and 3.1 in the slowest. But the long waves depend too much on distant couplings for that to be given as a value. The higher magnons would be broadened by the electrons' spin flips. The model holds these small moments at a fixed size, so its magnons may be far off.", "The remaining notes are on the crystal's structure and ground state.", "The magnetic order is undecided, since the lowest states are too close to rank with confidence."]}, "run_times": {"this_property": ["r²SCAN single point (16 atoms, 49 k-points, spin-polarised, light settings): 15 s on 4 vCPUs (AMD EPYC).", "r²SCAN single point with exchange couplings (16 atoms, 196 k-points, spin-polarised): 35 min on 16 vCPUs (AMD EPYC).", "UppASD, classical Heisenberg Monte Carlo temperature scan with the model's ground state and spin waves (8 spins and 744 couplings per cell, supercells of some thousands of spins): 43 s on 16 vCPUs (AMD EPYC).", "Together these used 9.6 vCPU-hours."]}}